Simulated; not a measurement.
{"formula": "MnCrVO4", "space_group": "Imma", "property": "relaxed structure and formation energy", "method": {"name": "r²SCAN+U (U = 1.7 eV on Mn, 1 eV on Cr and 1 eV on V)", "program": "dft", "known_error": "On oxides and halides with a U in our tests, it missed measured formation enthalpies by 0.03 eV per atom and volumes by 1% on average. Its competing phases and elements may have used any of our builds. Put on one zero, their energies agreed within 0.13 meV per atom in nine of ten, but about one magnetic run in fifty ended in another state."}, "notes": ["The hull is built from a list of measured and predicted phases of these elements, in the same method. Most of those were relaxed by a learned potential and then loosely by DFT, which in a few left the potential's cell as it was.", "The energies of the metals with a U, and of O₂, F₂ and Cl₂, each have a shift that is fitted to measured formation enthalpies.", "A label such as O1 counts that element's sites, in the structure's order.", "The formation energy is relative to Mn's fitted energy, Cr's fitted energy, V's fitted energy and O₂'s fitted energy.", "Our list of phases has no other structure of this formula, so none was compared.", "In our tests on oxides, the gap in r²SCAN with a U missed measured ones by 0.5 eV on average, and was about as often too wide as too narrow.", "r²SCAN+U can choose the wrong magnetic order, or give one to a crystal that really has none."], "caution": "Some of these results are doubtful; see the notes after them.", "values": {"formation_energy_eV_per_atom": -2.372, "energy_above_hull_meV_per_atom": 5, "band_gap_eV": 1.17, "gap_is_direct": false, "least_direct_gap_eV": 1.39, "density_g_per_cm3": 4.81, "volume_Å3_per_atom": 10.94, "magnetic_order": "ferrimagnetic", "kind_of_order_is_decided_in_this_method": false, "net_moment_μB_per_formula_unit": 1.0, "dimensions_of_bonding": 3, "is_polar": false, "nearest_neighbours_Å": {"Cr–O": 2.0, "V–O": 2.02, "Mn–O": 2.03}, "neighbours": {"Mn": "4 O (2 at 2.03 and 2 at 2.04 Å) [MnO₄ tetrahedron]", "Cr": "6 O (4 at 2.00 and 2 at 2.01 Å) [CrO₆ octahedron, angles 83 to 97°]", "V": "6 O (4 at 2.02 and 2 at 2.05 Å) [VO₆ octahedron, angles 83 to 97°]", "O1": "1 Cr at 2.01 Å, 2 V at 2.02 Å and 1 Mn at 2.04 Å", "O2": "2 Cr at 2.00 Å, 1 Mn at 2.03 Å and 1 V at 2.05 Å"}, "shortest_distances_of_other_pairs_Å": {"V–V": 2.99, "Cr–Cr": 3.0, "Cr–V": 3.01, "Mn–Cr": 3.51, "Mn–V": 3.52, "Mn–Mn": 3.67}, "lowest_mixture_of_other_formulas": [{"formula": "MnCr2O4", "space_group": "Fd-3m", "share_of_atoms": 0.5, "formation_energy_eV_per_atom": -2.337, "structure_is_from": "the Materials Project"}, {"formula": "MnV2O4", "space_group": "I4_1/a", "share_of_atoms": 0.5, "formation_energy_eV_per_atom": -2.418, "structure_is_from": "the Materials Project"}], "energy_above_that_mixture_meV_per_atom": 5}, "structure": {"cell": {"a": 5.98, "b": 6.005, "c": 8.527}, "sites": [["Mn", "4e", 0, 0.25, 0.6256], ["Cr", "4a", 0, 0, 0], ["V", "4c", 0.25, 0.25, 0.25], ["O", "8h", 0, 0.0254, 0.235], ["O", "8i", 0.2211, 0.25, 0.0106]], "relaxed_in": "r²SCAN+U (U = 1.7 eV on Mn, 1 eV on Cr and 1 eV on V)", "before_relaxation": {"source": "a guess, made by putting other elements into another crystal's structure, and relaxing or resizing it with learned potentials", "space_group": "Imma", "cell": {"a": 5.981, "b": 5.981, "c": 8.503}, "sites": [["Mn", "4e", 0, 0.25, 0.6258], ["Cr", "4a", 0, 0, 0], ["V", "4c", 0.25, 0.25, 0.25], ["O", "8h", 0, 0.0239, 0.2351], ["O", "8i", 0.2229, 0.25, 0.0101]]}}, "notes_on_the_results": {"notes": ["A learned potential took the relaxation's first steps, and DFT finished it. Its relaxation looked for no distortion of lower symmetry, except any that an order of spins or orbitals brings. A separate calculation of its harmonic phonons, in the same method, gave an imaginary mode. That may mean that the crystal would distort at 0 K, but in a metal or a magnet it can also be only an error of that calculation. These values are for the structure as given.", "Through its 4 O, Mn shares corners with 6 Cr and 6 V. Through its 6 O, Cr shares edges with 2 Cr and 4 V, and corners with 6 Mn. Through its 6 O, V shares edges with 4 Cr and 2 V, and corners with 6 Mn.", "The relaxed crystal is itself among the listed phases, one built by analogy with a form of LiCrVO₄.", "The magnetic order is undecided, since the lowest states are too close to rank with confidence.", "Occupations of the d shells' natural orbitals, out of 1 for each spin, with U = 1 eV on Cr and 1.7 eV on Mn and 1 eV on V: Mn, majority 1.00 × 2, 0.98 × 3 and minority 0.08 × 2, 0.07, 0.03 × 2; Cr, majority 0.98 × 3, 0.31, 0.30 and minority 0.24, 0.23, 0.09 × 3; V, majority 0.99, 0.96, 0.26, 0.24, 0.15 and minority 0.23, 0.21, 0.10, 0.08, 0.07.", "The electrons with a U may settle in several states, and this is the lowest that a search found in this cell. The orbitals with a U have less symmetry than the starting structure, and the atoms were free to follow.", "The band gap is indirect, from the zone-boundary point k = (0, 0, 1) to Γ. Both edges of the gap belong to the minority spin. The least direct gap within one spin lies at the zone-boundary point k = (0, 0, 1). Here k is in the reciprocal axes of the conventional cell."]}, "run_times": {"relaxation_and_ground_state": ["The learned potential PET-OMat, first guess at the structure, which DFT may not use (14 atoms): 9 s on 4 vCPUs (AMD EPYC).", "r²SCAN+U single point, 25 runs (14 atoms, spin-polarised): from 13 s (36 k-points, light settings) to 87 s (4×4×4 k-mesh, light settings) on 4 vCPUs (AMD EPYC), summing to 12 min.", "r²SCAN+U single point, 7 runs (spin-polarised): from 12 s (28 atoms, 36 k-points, light settings) to 23 s (14 atoms, 245 k-points) on 16 vCPUs (AMD EPYC), summing to 1.9 min.", "r²SCAN+U search for the lowest filling of the orbitals, 3 runs (14 atoms, 16 k-points, spin-polarised, light settings): 15 s to 4.8 min each on 4 vCPUs (AMD EPYC), summing to 6.8 min.", "r²SCAN+U relaxation, 8 runs (spin-polarised): from 13 s (14 atoms, 4×4×4 k-mesh, 3 steps) to 34 s (28 atoms, 36 k-points, 7 steps) on 16 vCPUs (AMD EPYC), summing to 3.0 min.", "r²SCAN+U single point with band energies, 2 runs (14 atoms, 240 k-points, spin-polarised): 22 s (bands at 29 k-points) and 33 s (bands at 134 k-points) on 16 vCPUs (AMD EPYC).", "Together these used 2.8 vCPU-hours."]}}